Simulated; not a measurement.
{"formula": "Mg2PtZn", "space_group": "I-4m2", "property": "optical response and colour of a metal", "method": {"name": "r²SCAN", "program": "dft", "known_error": "In our tests on 21 metals, its reflectance near 633 nm missed the measured one by 4 percentage points in the median, but by 19 to 28 in copper, TiN and AuAl₂, and in an earlier test by 38 in VN."}, "notes": ["The spectrum is that of independent particles, without local fields or spin–orbit coupling. The free electrons' damping isn't calculated, but taken as 0.1 eV. The transitions between bands are smeared by 0.1 eV, and their lifetimes, which would smooth peaks and dips, are left out.", "A reflectance is a flat surface's at normal incidence, and the colour is that of its mirror reflection in daylight. They and ε are means over polarisations. The film is free-standing and has that mean ε, and the sunlight is AM1.5G. The sphere is far smaller than the wavelength, and a value for a range is a mean over photon energy.", "The lowest plasmon is taken as the first energy at which ε₁ rises through zero with an ε₂ under 2, or under 5 if that zero is sharp. The strongest peak of energy loss can lie far higher. Over 8 eV ε₁ often grazes zero, so the plasmon can be many eV wide, and another zero could have counted. Its energy hasn't been tested against measurement."], "structure": {"cell": {"a": 3.935, "c": 8.22}, "sites": [["Mg", "2a", 0, 0, 0], ["Mg", "2c", 0, 0.5, 0.25], ["Pt", "2b", 0, 0, 0.5], ["Zn", "2d", 0, 0.5, 0.75]], "relaxed_in": "r²SCAN", "starting_structure": "a calculated one from the Alexandria database"}, "values": {"unscreened_plasma_energy_of_free_electrons_eV": 6.36, "least_unscreened_plasma_energy_over_polarisations_eV": 5.32, "polarisation_of_plasmon_and_onset": "across c", "lowest_plasmon_eV": 14.37, "interband_onset_eV": null, "reflectance_percent": {"450 nm": 56, "550 nm": 63, "633 nm": 65, "650 nm": 65}, "permittivity_at_633_nm": {"ε1": -6.9, "ε2": 26}, "interband_ε2": {"0.5 eV": 19, "0.75 eV": 16, "1 eV": 20, "1.25 eV": 16, "1.5 eV": 21, "2 eV": 24, "3 eV": 12, "5 eV": 5.8}, "plasmonic_quality_−ε1/ε2_at_633_nm": 0.27, "colour_CIELAB": {"L*": 83, "a*": 0, "b*": 6, "C*": 6}, "sunlight_absorbed_by_an_opaque_piece_percent": 35, "daylight_through_a_10_nm_film_percent": 21, "width_of_hyperbolic_range_eV": 0.0, "absorption_of_a_small_sphere_in_water_um2_per_um3": {"400 to 700 nm": 17, "700 to 1350 nm": 5.1}, "mean_interband_ε2_from_800_to_2500_nm": 18}, "ground_state": {"method": "r²SCAN", "program": "dft", "energy_above_hull_meV_per_atom": 64, "magnetic_order": "none"}, "notes_on_the_results": {"notes": ["The free electrons' plasma energy is 6.36 eV (6.8 across c and 5.3 along c). The plasmon is given for light polarised across c, where the crystal conducts best. With the transitions between bands, the lowest plasmon lies at 14.37 eV, where that polarisation's ε₁ rises through zero and ε₂, with the free electrons' part, is 0.88.", "Up to 8 eV, the mean ε₂ of the transitions between bands has local peaks of 20 at 1.0 eV and 27 at 1.8 eV. For light polarised across c, the ε₂ of the transitions between bands is already over 1 at 0.3 eV, the lowest energy that is looked at, so no onset is given. A clear window, in which it stays under 1 just above the plasmon, is looked for only where the plasmon lies under 5 eV.", "The absorption of a small sphere of it in water has no strong, clear peak between 0.5 and 5 eV, but rises to 92 μm² per μm³ by 5 eV. The sphere's plasmon needs ε₁ near −3.5 and a small ε₂.", "From 1.13 eV to 1.93 eV, ε₁ is negative for one polarisation and positive for another. But to count as hyperbolic it has to be larger in size than ε₂ in both, and no such range is 0.05 eV wide. Within that stretch it comes nearest at 1.27 eV, where ε is −17 + 20i across c and 11 + 13i along c.", "The remaining notes are on the crystal's structure and ground state.", "The crystal lies 64 meV per atom above another structure of this formula, one built by analogy with a form of Mg₂RhZn, in space group Cmcm."]}, "run_times": {"this_property": ["r²SCAN single point with independent-particle optics (4 atoms, 972 k-points, 486-point k-mesh for the optics, 51 bands, k·p interpolation between the k-points): 28 s on 4 vCPUs (Intel Xeon)."]}}